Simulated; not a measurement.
{"material": "amorphous Hf₀.₈B₀.₂O₁.₁₆N₀.₅ on GaN", "family": "amorphous insulators on GaN and silicon carbide", "design": {"channel": "GaN", "host": "Hf", "guest": "B", "share": 0.2, "nitrogen": 0.3}, "what": "one periodic stack of amorphous Hf₀.₈B₀.₂O₁.₁₆N₀.₅ and GaN(0001), with two interfaces", "formula": "Ga120Hf36B9H18N145O57", "method": "Quenched from the melt with the learned potential PET-MAD, and partly relaxed in r²SCAN with the channel's inner planes held. The barriers use this stack's line-up, HSE06 edges for the channel, and dielectric-dependent PBE0 edges for the vibrating glass. The channel is two mirrored halves, whose backs are capped with hydrogen and face each other across a gap.", "check_against_measurements": {"summary": "Barriers for holes were compared with 18 photoemission values from three groups, mostly of simple oxides on GaN. A change of insulator within one group's values was 0.63 eV off, against 1.03 eV for predicting no change, but among the metal oxides alone it was hardly better than predicting no change. Barriers for electrons failed the same check (1.6 eV off, no better than no change), and oxynitrides, the interface's own dipole and the other properties are unchecked.", "properties": {"barrier for holes": {"bar": "missed, with an error in a change of 0.63 eV, where 0.5 was allowed and predicting no change gives 1.03", "least_change_taken_as_resolved": "0.65 eV"}}, "failed": {"barrier for electrons": "an error in a change of 1.63 eV, against a bar of 0.50 and 1.60 for predicting no change"}}, "known_limit": "Against 12 measured cases on GaN and SiC, ten of this method's conduction edges were within about 0.8 eV, as often high as low. MgO's was about 3 eV too low, and that of an oxide of Al and Ti 1.5 eV too high. So a change in the barrier for electrons between insulators was no better than predicting none.", "caveats": ["By our own rule, a cell is partly crystallised if its cations' strongest Bragg peak is over half a perfect crystal's. Glassy ones have 0.15 to 0.4 of it, and some lie between.", "The hybrid's gaps of these glasses can miss those of real films by about 2 eV either way. Silica's is 9.9 eV against a measured 8.9 (Afanas'ev and Stesmans, 2000), and MgO's barriers on GaN are 2.3 eV for holes and 0.1 for electrons, against a measured 1.2 and 2.8 (Supardan and colleagues, 2019)."], "against_photoemission": "This very pair wasn't compared. In the check's HfO₂ on GaN, the barrier for holes is 0.31 eV above the median of 2 series of measurements (whose values span 1.3 eV). Nitrogen moves the valence edge, and this design may miss by another amount.", "quench_ps": 13.8, "partly_crystallised": false, "strongest_bragg_peak_of_the_cations": 0.33, "barriers_ev": {"electrons": 1.912, "holes": -0.501}, "r2scan_gap_at_one_k_point_ev": 1.112, "largest_force_left_ev_angstrom": 0.047, "structure_from_learned_potential": {"lattice_angstrom": [[9.567, 5.524, 0.0], [-9.567, 5.524, 0.0], [0.0, 0.0, 45.287]], "sites_fractional": [["Ga", 0.0022, 0.499, 0.6196], ["Ga", 0.1662, 0.8274, 0.6177], ["Ga", 0.0032, 0.9978, 0.6179], ["Ga", 0.1681, 0.3308, 0.6184], ["Ga", 0.3348, 0.6629, 0.6201], ["Ga", 0.3364, 0.1654, 0.6226], ["Ga", 0.498, 0.4977, 0.6187], ["Ga", 0.6663, 0.8287, 0.6195], ["Ga", 0.5014, 0.996, 0.6175], ["Ga", 0.6647, 0.329, 0.6196], ["Ga", 0.832, 0.6621, 0.6166], ["Ga", 0.8321, 0.1634, 0.6171], ["N", 0.168, 0.6621, 0.6046], ["N", 0.3343, 0.9987, 0.6069], ["N", 0.1726, 0.1668, 0.6052], ["N", 0.3326, 0.4968, 0.6047], ["N", 0.5003, 0.8302, 0.605], ["N", 0.5003, 0.3306, 0.6064], ["N", 0.6652, 0.663, 0.6045], ["N", 0.8331, 0.9971, 0.6057], ["N", 0.6661, 0.1647, 0.6042], ["N", 0.8323, 0.4932, 0.6059], ["N", 0.0, 0.8282, 0.6038], ["N", 0.9998, 0.3301, 0.6056], ["Ga", 0.167, 0.6658, 0.5619], ["Ga", 0.3333, 0.0006, 0.5624], ["Ga", 0.1685, 0.1673, 0.5622], ["Ga", 0.3334, 0.5, 0.5619], ["Ga", 0.4998, 0.8325, 0.5619], ["Ga", 0.4996, 0.3326, 0.5626], ["Ga", 0.6661, 0.6663, 0.5616], ["Ga", 0.833, 0.9991, 0.562], ["Ga", 0.6665, 0.1668, 0.5613], ["Ga", 0.8332, 0.4986, 0.5621], ["Ga", 0.0002, 0.8329, 0.5613], ["Ga", 0.0005, 0.3333, 0.5619], ["N", 0.0, 0.5, 0.5481], ["N", 0.1667, 0.8333, 0.5481], ["N", 0.0, 0.0, 0.5481], ["N", 0.1667, 0.3333, 0.5481], ["N", 0.3333, 0.6667, 0.5481], ["N", 0.3333, 0.1667, 0.5481], ["N", 0.5, 0.5, 0.5481], ["N", 0.6667, 0.8333, 0.5481], ["N", 0.5, 0.0, 0.5481], ["N", 0.6667, 0.3333, 0.5481], ["N", 0.8333, 0.6667, 0.5481], ["N", 0.8333, 0.1667, 0.5481], ["Ga", 0.0, 0.5, 0.5048], ["Ga", 0.1667, 0.8333, 0.5048], ["Ga", 0.0, 0.0, 0.5048], ["Ga", 0.1667, 0.3333, 0.5048], ["Ga", 0.3333, 0.6667, 0.5048], ["Ga", 0.3333, 0.1667, 0.5048], ["Ga", 0.5, 0.5, 0.5048], ["Ga", 0.6667, 0.8333, 0.5048], ["Ga", 0.5, 0.0, 0.5048], ["Ga", 0.6667, 0.3333, 0.5048], ["Ga", 0.8333, 0.6667, 0.5048], ["Ga", 0.8333, 0.1667, 0.5048], ["N", 0.1667, 0.6667, 0.4907], ["N", 0.3333, 1.0, 0.4907], ["N", 0.1667, 0.1667, 0.4907], ["N", 0.3333, 0.5, 0.4907], ["N", 0.5, 0.8333, 0.4907], ["N", 0.5, 0.3333, 0.4907], ["N", 0.6667, 0.6667, 0.4907], ["N", 0.8333, 1.0, 0.4907], ["N", 0.6667, 0.1667, 0.4907], ["N", 0.8333, 0.5, 0.4907], ["N", 0.0, 0.8333, 0.4907], ["N", 1.0, 0.3333, 0.4907], ["Ga", 0.1667, 0.6667, 0.4475], ["Ga", 0.3333, 1.0, 0.4475], ["Ga", 0.1667, 0.1667, 0.4475], ["Ga", 0.3333, 0.5, 0.4475], ["Ga", 0.5, 0.8333, 0.4475], ["Ga", 0.5, 0.3333, 0.4475], ["Ga", 0.6667, 0.6667, 0.4475], ["Ga", 0.8333, 1.0, 0.4475], ["Ga", 0.6667, 0.1667, 0.4475], ["Ga", 0.8333, 0.5, 0.4475], ["Ga", 0.0, 0.8333, 0.4475], ["Ga", 1.0, 0.3333, 0.4475], ["N", 0.0, 0.5, 0.4334], ["N", 0.1667, 0.8333, 0.4334], ["N", 0.0, 0.0, 0.4334], ["N", 0.1667, 0.3333, 0.4334], ["N", 0.3333, 0.6667, 0.4334], ["N", 0.3333, 0.1667, 0.4334], ["N", 0.5, 0.5, 0.4334], ["N", 0.6667, 0.8333, 0.4334], ["N", 0.5, 0.0, 0.4334], ["N", 0.6667, 0.3333, 0.4334], ["N", 0.8333, 0.6667, 0.4334], ["N", 0.8333, 0.1667, 0.4334], ["Ga", 0.0, 0.5, 0.3902], ["Ga", 0.1667, 0.8333, 0.3902], ["Ga", 0.0, 0.0, 0.3902], ["Ga", 0.1667, 0.3333, 0.3902], ["Ga", 0.3333, 0.6667, 0.3902], ["Ga", 0.3333, 0.1667, 0.3902], ["Ga", 0.5, 0.5, 0.3902], ["Ga", 0.6667, 0.8333, 0.3902], ["Ga", 0.5, 0.0, 0.3902], ["Ga", 0.6667, 0.3333, 0.3902], ["Ga", 0.8333, 0.6667, 0.3902], ["Ga", 0.8333, 0.1667, 0.3902], ["N", 0.1667, 0.6667, 0.376], ["N", 0.3333, 1.0, 0.376], ["N", 0.1667, 0.1667, 0.376], ["N", 0.3333, 0.5, 0.376], ["N", 0.5, 0.8333, 0.376], ["N", 0.5, 0.3333, 0.376], ["N", 0.6667, 0.6667, 0.376], ["N", 0.8333, 1.0, 0.376], ["N", 0.6667, 0.1667, 0.376], ["N", 0.8333, 0.5, 0.376], ["N", 0.0, 0.8333, 0.376], ["N", 1.0, 0.3333, 0.376], ["H", 0.3333, 1.0, 0.3535], ["H", 0.1667, 0.1667, 0.3535], ["H", 0.3333, 0.5, 0.3535], ["H", 0.5, 0.8333, 0.3535], ["H", 0.6667, 0.6667, 0.3535], ["H", 0.6667, 0.1667, 0.3535], ["H", 0.8333, 0.5, 0.3535], ["H", 0.0, 0.8333, 0.3535], ["H", 1.0, 0.3333, 0.3535], ["Ga", 0.0023, 0.5007, 1.0], ["Ga", 0.1697, 0.8348, 0.001], ["Ga", 0.0045, 0.9997, 0.0019], ["Ga", 0.1652, 0.3351, 0.9996], ["Ga", 0.3306, 0.673, 0.9995], ["Ga", 0.3371, 0.172, 0.0013], ["Ga", 0.5, 0.5012, 0.9989], ["Ga", 0.6666, 0.8319, 0.9993], ["Ga", 0.5005, 0.0065, 0.9992], ["Ga", 0.6676, 0.3364, 0.0019], ["Ga", 0.8339, 0.667, 0.0021], ["Ga", 0.8332, 0.1687, 0.0031], ["N", 0.165, 0.6672, 0.0151], ["N", 0.3348, 0.0039, 0.0147], ["N", 0.1681, 0.1698, 0.014], ["N", 0.3346, 0.5048, 0.0119], ["N", 0.5028, 0.8385, 0.0127], ["N", 0.5023, 0.3397, 0.0155], ["N", 0.6643, 0.6657, 0.0139], ["N", 0.8344, 0.999, 0.0136], ["N", 0.6664, 0.1693, 0.0148], ["N", 0.8354, 0.5007, 0.0142], ["N", 0.002, 0.8334, 0.0151], ["N", 0.001, 0.3333, 0.0148], ["Ga", 0.1664, 0.6666, 0.0577], ["Ga", 0.3338, 0.0005, 0.0576], ["Ga", 0.1672, 0.1675, 0.0575], ["Ga", 0.3338, 0.5009, 0.0566], ["Ga", 0.5005, 0.8343, 0.0567], ["Ga", 0.5004, 0.3345, 0.0581], ["Ga", 0.6658, 0.6662, 0.0574], ["Ga", 0.8333, 0.9992, 0.0575], ["Ga", 0.6658, 0.1667, 0.0579], ["Ga", 0.8341, 0.4999, 0.0576], ["Ga", 0.0009, 0.8332, 0.058], ["Ga", 0.0008, 0.334, 0.0578], ["N", 0.0, 0.5, 0.0715], ["N", 0.1667, 0.8333, 0.0715], ["N", 0.0, 0.0, 0.0715], ["N", 0.1667, 0.3333, 0.0715], ["N", 0.3333, 0.6667, 0.0715], ["N", 0.3333, 0.1667, 0.0715], ["N", 0.5, 0.5, 0.0715], ["N", 0.6667, 0.8333, 0.0715], ["N", 0.5, 0.0, 0.0715], ["N", 0.6667, 0.3333, 0.0715], ["N", 0.8333, 0.6667, 0.0715], ["N", 0.8333, 0.1667, 0.0715], ["Ga", 0.0, 0.5, 0.1147], ["Ga", 0.1667, 0.8333, 0.1147], ["Ga", 0.0, 0.0, 0.1147], ["Ga", 0.1667, 0.3333, 0.1147], ["Ga", 0.3333, 0.6667, 0.1147], ["Ga", 0.3333, 0.1667, 0.1147], ["Ga", 0.5, 0.5, 0.1147], ["Ga", 0.6667, 0.8333, 0.1147], ["Ga", 0.5, 0.0, 0.1147], ["Ga", 0.6667, 0.3333, 0.1147], ["Ga", 0.8333, 0.6667, 0.1147], ["Ga", 0.8333, 0.1667, 0.1147], ["N", 0.1667, 0.6667, 0.1288], ["N", 0.3333, 1.0, 0.1288], ["N", 0.1667, 0.1667, 0.1288], ["N", 0.3333, 0.5, 0.1288], ["N", 0.5, 0.8333, 0.1288], ["N", 0.5, 0.3333, 0.1288], ["N", 0.6667, 0.6667, 0.1288], ["N", 0.8333, 1.0, 0.1288], ["N", 0.6667, 0.1667, 0.1288], ["N", 0.8333, 0.5, 0.1288], ["N", 0.0, 0.8333, 0.1288], ["N", 1.0, 0.3333, 0.1288], ["Ga", 0.1667, 0.6667, 0.172], ["Ga", 0.3333, 1.0, 0.172], ["Ga", 0.1667, 0.1667, 0.172], ["Ga", 0.3333, 0.5, 0.172], ["Ga", 0.5, 0.8333, 0.172], ["Ga", 0.5, 0.3333, 0.172], ["Ga", 0.6667, 0.6667, 0.172], ["Ga", 0.8333, 1.0, 0.172], ["Ga", 0.6667, 0.1667, 0.172], ["Ga", 0.8333, 0.5, 0.172], ["Ga", 0.0, 0.8333, 0.172], ["Ga", 1.0, 0.3333, 0.172], ["N", 0.0, 0.5, 0.1862], ["N", 0.1667, 0.8333, 0.1862], ["N", 0.0, 0.0, 0.1862], ["N", 0.1667, 0.3333, 0.1862], ["N", 0.3333, 0.6667, 0.1862], ["N", 0.3333, 0.1667, 0.1862], ["N", 0.5, 0.5, 0.1862], ["N", 0.6667, 0.8333, 0.1862], ["N", 0.5, 0.0, 0.1862], ["N", 0.6667, 0.3333, 0.1862], ["N", 0.8333, 0.6667, 0.1862], ["N", 0.8333, 0.1667, 0.1862], ["Ga", 0.0, 0.5, 0.2294], ["Ga", 0.1667, 0.8333, 0.2294], ["Ga", 0.0, 0.0, 0.2294], ["Ga", 0.1667, 0.3333, 0.2294], ["Ga", 0.3333, 0.6667, 0.2294], ["Ga", 0.3333, 0.1667, 0.2294], ["Ga", 0.5, 0.5, 0.2294], ["Ga", 0.6667, 0.8333, 0.2294], ["Ga", 0.5, 0.0, 0.2294], ["Ga", 0.6667, 0.3333, 0.2294], ["Ga", 0.8333, 0.6667, 0.2294], ["Ga", 0.8333, 0.1667, 0.2294], ["N", 0.1667, 0.6667, 0.2435], ["N", 0.3333, 1.0, 0.2435], ["N", 0.1667, 0.1667, 0.2435], ["N", 0.3333, 0.5, 0.2435], ["N", 0.5, 0.8333, 0.2435], ["N", 0.5, 0.3333, 0.2435], ["N", 0.6667, 0.6667, 0.2435], ["N", 0.8333, 1.0, 0.2435], ["N", 0.6667, 0.1667, 0.2435], ["N", 0.8333, 0.5, 0.2435], ["N", 0.0, 0.8333, 0.2435], ["N", 1.0, 0.3333, 0.2435], ["H", 0.3333, 1.0, 0.2661], ["H", 0.1667, 0.1667, 0.2661], ["H", 0.3333, 0.5, 0.2661], ["H", 0.5, 0.8333, 0.2661], ["H", 0.6667, 0.6667, 0.2661], ["H", 0.6667, 0.1667, 0.2661], ["H", 0.8333, 0.5, 0.2661], ["H", 0.0, 0.8333, 0.2661], ["H", 1.0, 0.3333, 0.2661], ["Hf", 0.9993, 0.826, 0.6788], ["O", 0.3782, 0.6337, 0.7646], ["Hf", 0.9986, 0.82, 0.937], ["O", 0.7497, 0.8979, 0.8558], ["Hf", 0.5282, 0.8527, 0.6877], ["O", 0.3282, 0.3331, 0.7057], ["N", 0.4502, 0.1857, 0.8579], ["O", 0.2324, 0.4356, 0.9031], ["N", 0.5534, 0.9492, 0.7758], ["O", 0.7268, 0.591, 0.8465], ["O", 0.7955, 0.3921, 0.8391], ["O", 0.5102, 0.6671, 0.7088], ["B", 0.5332, 0.2366, 0.8832], ["O", 0.1526, 0.9175, 0.9052], ["O", 0.591, 0.6975, 0.8969], ["Hf", 0.3051, 0.3438, 0.9306], ["Hf", 0.4328, 0.0202, 0.8272], ["B", 0.4337, 0.0896, 0.7388], ["N", 0.1557, 0.484, 0.7112], ["Hf", 0.2012, 0.5131, 0.8627], ["N", 0.3421, 0.6629, 0.6614], ["O", 0.4964, 0.1999, 0.8031], ["O", 0.8242, 0.6342, 0.9056], ["O", 0.3515, 0.723, 0.8718], ["O", 0.2023, 0.1561, 0.8251], ["B", 0.515, 0.3396, 0.957], ["O", 0.8826, 0.3212, 0.7251], ["Hf", 0.7039, 0.9989, 0.8102], ["O", 0.9623, 0.8537, 0.8242], ["O", 0.6374, 0.3344, 0.9599], ["O", 0.9824, 0.1861, 0.9134], ["N", 0.581, 0.9908, 0.845], ["Hf", 0.7008, 0.1215, 0.7479], ["Hf", 0.8864, 0.9829, 0.7266], ["O", 0.5032, 0.0447, 0.9587], ["O", 0.9964, 0.712, 0.8637], ["Hf", 0.8645, 0.5012, 0.8799], ["N", 0.3815, 0.1873, 0.7406], ["O", 0.0118, 0.4835, 0.9605], ["N", 0.0438, 0.4375, 0.7769], ["Hf", 0.9633, 0.5257, 0.7457], ["N", 0.6372, 0.4876, 0.7138], ["O", 0.6419, 0.273, 0.6613], ["N", 0.0323, 0.9971, 0.6578], ["Hf", 0.6785, 0.1671, 0.9322], ["N", 0.1901, 0.8467, 0.9587], ["N", 0.2432, 0.9182, 0.8497], ["Hf", 0.9006, 0.1123, 0.8717], ["N", 0.3158, 0.826, 0.8008], ["O", 0.2838, 0.1833, 0.906], ["N", 0.0179, 0.176, 0.7083], ["Hf", 0.8438, 0.7745, 0.8636], ["N", 0.5638, 0.1481, 0.7219], ["B", 0.4026, 0.9031, 0.7751], ["O", 0.6882, 0.8229, 0.9579], ["O", 0.0037, 0.3222, 0.8591], ["Hf", 0.0122, 0.0279, 0.799], ["O", 0.1614, 0.3278, 0.6605], ["Hf", 0.6767, 0.6616, 0.9307], ["Hf", 0.1699, 0.1519, 0.6851], ["Hf", 0.6666, 0.6425, 0.6845], ["O", 0.5132, 0.1502, 0.9075], ["O", 0.636, 0.3736, 0.8837], ["O", 0.8043, 0.1874, 0.66], ["O", 0.3517, 0.1798, 0.6643], ["Hf", 0.5814, 0.3824, 0.8361], ["O", 0.1633, 0.3353, 0.9582], ["Hf", 0.3347, 0.21, 0.7835], ["O", 0.4497, 0.4094, 0.803], ["O", 0.914, 0.1306, 0.8227], ["N", 0.512, 0.4725, 0.9519], ["N", 0.2951, 0.4987, 0.8241], ["Hf", 0.5709, 0.7668, 0.7551], ["O", 0.8389, 0.6783, 0.9612], ["Hf", 0.2384, 0.603, 0.7956], ["O", 0.8338, 0.3377, 0.911], ["Hf", 0.4973, 0.285, 0.7021], ["O", 0.7592, 0.2017, 0.7926], ["O", 0.7818, 0.4976, 0.7556], ["O", 0.3536, 0.8144, 0.7069], ["Hf", 0.1328, 0.8781, 0.749], ["O", 0.5595, 0.0238, 0.6595], ["O", 0.1578, 0.2209, 0.7726], ["B", 0.282, 0.7928, 0.9472], ["O", 0.8118, 0.1515, 0.9618], ["B", 0.3903, 0.4487, 0.8268], ["O", 0.1164, 0.9757, 0.7113], ["O", 0.0181, 0.03, 0.8698], ["B", 0.702, 0.5497, 0.7421], ["N", 0.7377, 0.8549, 0.789], ["O", 0.0591, 0.6993, 0.7741], ["O", 0.0066, 0.984, 0.9597], ["Hf", 0.07, 0.3023, 0.7478], ["O", 0.4957, 0.5014, 0.66], ["N", 0.0993, 0.5839, 0.8316], ["Hf", 0.2235, 0.0873, 0.8642], ["O", 0.8952, 0.1204, 0.7601], ["O", 0.8634, 0.8658, 0.9123], ["B", 0.6669, 0.1632, 0.6622], ["Hf", 0.8485, 0.0119, 0.9377], ["O", 0.0164, 0.4951, 0.6606], ["O", 0.1815, 0.991, 0.7877], ["Hf", 0.188, 0.6709, 0.6863], ["Hf", 0.5691, 0.857, 0.8792], ["O", 0.1489, 0.7969, 0.6587], ["Hf", 0.3326, 0.045, 0.9328], ["N", 0.3493, 0.9534, 0.7525], ["N", 0.696, 0.665, 0.756], ["N", 0.0736, 0.5633, 0.8965], ["Hf", 0.0387, 0.4014, 0.9256], ["N", 0.9438, 0.8885, 0.7613], ["O", 0.8271, 0.661, 0.6578], ["N", 0.3737, 0.2161, 0.9597], ["O", 0.4388, 0.4318, 0.8533], ["N", 0.6799, 0.9448, 0.7228], ["Hf", 0.3359, 0.5022, 0.6885], ["Hf", 0.989, 0.3275, 0.6855], ["Hf", 0.1023, 0.7721, 0.8194], ["O", 0.3218, 0.7087, 0.9598], ["O", 0.6518, 0.8082, 0.6599], ["O", 0.0447, 0.6959, 0.7159], ["N", 0.7043, 0.0218, 0.907], ["Hf", 0.1979, 0.7705, 0.884], ["B", 0.7983, 0.7904, 0.771], ["O", 0.8353, 0.806, 0.7033], ["Hf", 0.9274, 0.3469, 0.8178], ["O", 0.3385, 0.8536, 0.9195]]}, "structure_after_r2scan": {"lattice_angstrom": [[9.567, 5.524, 0.0], [-9.567, 5.524, 0.0], [0.0, 0.0, 45.287]], "sites_fractional": [["Ga", 0.0024, 0.501, 0.6199], ["Ga", 0.1654, 0.829, 0.618], ["Ga", 0.0038, 0.0002, 0.6187], ["Ga", 0.168, 0.333, 0.6191], ["Ga", 0.3346, 0.6654, 0.6207], ["Ga", 0.3361, 0.1682, 0.623], ["Ga", 0.4985, 0.5001, 0.6194], ["Ga", 0.666, 0.8309, 0.62], ["Ga", 0.5016, 0.9985, 0.6176], ["Ga", 0.6649, 0.3317, 0.6197], ["Ga", 0.8321, 0.665, 0.6173], ["Ga", 0.832, 0.1657, 0.6175], ["N", 0.1679, 0.6642, 0.6046], ["N", 0.3341, 0.0008, 0.607], ["N", 0.1729, 0.1695, 0.6053], ["N", 0.333, 0.4989, 0.6051], ["N", 0.5007, 0.8329, 0.6051], ["N", 0.5007, 0.3331, 0.6063], ["N", 0.6653, 0.6653, 0.6047], ["N", 0.8333, 0.9995, 0.6059], ["N", 0.6664, 0.1671, 0.6041], ["N", 0.8327, 0.4961, 0.606], ["N", 0.9999, 0.8304, 0.6039], ["N", 0.9998, 0.3318, 0.6056], ["Ga", 0.1672, 0.6661, 0.5622], ["Ga", 0.3332, 0.0009, 0.5628], ["Ga", 0.1684, 0.1677, 0.5626], ["Ga", 0.3333, 0.5001, 0.5624], ["Ga", 0.4998, 0.8326, 0.5623], ["Ga", 0.4996, 0.3331, 0.5629], ["Ga", 0.666, 0.6665, 0.562], ["Ga", 0.8331, 0.9994, 0.5624], ["Ga", 0.6667, 0.1671, 0.5615], ["Ga", 0.8334, 0.4991, 0.5625], ["Ga", 0.0001, 0.833, 0.5616], ["Ga", 0.0006, 0.3336, 0.5623], ["N", 0.0, 0.5, 0.5481], ["N", 0.1667, 0.8333, 0.5481], ["N", 0.0, 0.0, 0.5481], ["N", 0.1667, 0.3333, 0.5481], ["N", 0.3333, 0.6667, 0.5481], ["N", 0.3333, 0.1667, 0.5481], ["N", 0.5, 0.5, 0.5481], ["N", 0.6667, 0.8333, 0.5481], ["N", 0.5, 0.0, 0.5481], ["N", 0.6667, 0.3333, 0.5481], ["N", 0.8333, 0.6667, 0.5481], ["N", 0.8333, 0.1667, 0.5481], ["Ga", 0.0, 0.5, 0.5048], ["Ga", 0.1667, 0.8333, 0.5048], ["Ga", 0.0, 0.0, 0.5048], ["Ga", 0.1667, 0.3333, 0.5048], ["Ga", 0.3333, 0.6667, 0.5048], ["Ga", 0.3333, 0.1667, 0.5048], ["Ga", 0.5, 0.5, 0.5048], ["Ga", 0.6667, 0.8333, 0.5048], ["Ga", 0.5, 0.0, 0.5048], ["Ga", 0.6667, 0.3333, 0.5048], ["Ga", 0.8333, 0.6667, 0.5048], ["Ga", 0.8333, 0.1667, 0.5048], ["N", 0.1667, 0.6667, 0.4907], ["N", 0.3333, 1.0, 0.4907], ["N", 0.1667, 0.1667, 0.4907], ["N", 0.3333, 0.5, 0.4907], ["N", 0.5, 0.8333, 0.4907], ["N", 0.5, 0.3333, 0.4907], ["N", 0.6667, 0.6667, 0.4907], ["N", 0.8333, 1.0, 0.4907], ["N", 0.6667, 0.1667, 0.4907], ["N", 0.8333, 0.5, 0.4907], ["N", 0.0, 0.8333, 0.4907], ["N", 1.0, 0.3333, 0.4907], ["Ga", 0.1667, 0.6667, 0.4475], ["Ga", 0.3333, 1.0, 0.4475], ["Ga", 0.1667, 0.1667, 0.4475], ["Ga", 0.3333, 0.5, 0.4475], ["Ga", 0.5, 0.8333, 0.4475], ["Ga", 0.5, 0.3333, 0.4475], ["Ga", 0.6667, 0.6667, 0.4475], ["Ga", 0.8333, 1.0, 0.4475], ["Ga", 0.6667, 0.1667, 0.4475], ["Ga", 0.8333, 0.5, 0.4475], ["Ga", 0.0, 0.8333, 0.4475], ["Ga", 1.0, 0.3333, 0.4475], ["N", 0.0, 0.5, 0.4334], ["N", 0.1667, 0.8333, 0.4334], ["N", 0.0, 0.0, 0.4334], ["N", 0.1667, 0.3333, 0.4334], ["N", 0.3333, 0.6667, 0.4334], ["N", 0.3333, 0.1667, 0.4334], ["N", 0.5, 0.5, 0.4334], ["N", 0.6667, 0.8333, 0.4334], ["N", 0.5, 0.0, 0.4334], ["N", 0.6667, 0.3333, 0.4334], ["N", 0.8333, 0.6667, 0.4334], ["N", 0.8333, 0.1667, 0.4334], ["Ga", 0.0, 0.5, 0.3902], ["Ga", 0.1667, 0.8333, 0.3902], ["Ga", 0.0, 0.0, 0.3902], ["Ga", 0.1667, 0.3333, 0.3902], ["Ga", 0.3333, 0.6667, 0.3902], ["Ga", 0.3333, 0.1667, 0.3902], ["Ga", 0.5, 0.5, 0.3902], ["Ga", 0.6667, 0.8333, 0.3902], ["Ga", 0.5, 0.0, 0.3902], ["Ga", 0.6667, 0.3333, 0.3902], ["Ga", 0.8333, 0.6667, 0.3902], ["Ga", 0.8333, 0.1667, 0.3902], ["N", 0.1667, 0.6667, 0.376], ["N", 0.3333, 1.0, 0.376], ["N", 0.1667, 0.1667, 0.376], ["N", 0.3333, 0.5, 0.376], ["N", 0.5, 0.8333, 0.376], ["N", 0.5, 0.3333, 0.376], ["N", 0.6667, 0.6667, 0.376], ["N", 0.8333, 1.0, 0.376], ["N", 0.6667, 0.1667, 0.376], ["N", 0.8333, 0.5, 0.376], ["N", 0.0, 0.8333, 0.376], ["N", 1.0, 0.3333, 0.376], ["H", 0.3333, 1.0, 0.3535], ["H", 0.1667, 0.1667, 0.3535], ["H", 0.3333, 0.5, 0.3535], ["H", 0.5, 0.8333, 0.3535], ["H", 0.6667, 0.6667, 0.3535], ["H", 0.6667, 0.1667, 0.3535], ["H", 0.8333, 0.5, 0.3535], ["H", 0.0, 0.8333, 0.3535], ["H", 1.0, 0.3333, 0.3535], ["Ga", 0.0006, 0.4992, 0.9999], ["Ga", 0.1675, 0.8329, 0.0004], ["Ga", 0.0034, 0.998, 0.0008], ["Ga", 0.1632, 0.3335, 0.9995], ["Ga", 0.3291, 0.6722, 0.9991], ["Ga", 0.3356, 0.1711, 0.0011], ["Ga", 0.4985, 0.5003, 0.9984], ["Ga", 0.6656, 0.8312, 0.9991], ["Ga", 0.4989, 0.0057, 0.9989], ["Ga", 0.6665, 0.3362, 0.0015], ["Ga", 0.8326, 0.6667, 0.0023], ["Ga", 0.8315, 0.1673, 0.0025], ["N", 0.1638, 0.6659, 0.0152], ["N", 0.3332, 0.0026, 0.0147], ["N", 0.1664, 0.1682, 0.014], ["N", 0.333, 0.504, 0.0121], ["N", 0.5016, 0.8379, 0.0127], ["N", 0.5013, 0.339, 0.0156], ["N", 0.6626, 0.6649, 0.0141], ["N", 0.8341, 0.9983, 0.0136], ["N", 0.6655, 0.1691, 0.0147], ["N", 0.834, 0.5001, 0.0144], ["N", 0.0013, 0.833, 0.0152], ["N", 0.9991, 0.3317, 0.015], ["Ga", 0.1662, 0.6666, 0.0575], ["Ga", 0.3335, 0.0003, 0.0573], ["Ga", 0.1667, 0.1671, 0.0572], ["Ga", 0.3338, 0.501, 0.0563], ["Ga", 0.5002, 0.8343, 0.0564], ["Ga", 0.5003, 0.3346, 0.0579], ["Ga", 0.6653, 0.6659, 0.0572], ["Ga", 0.8334, 0.9992, 0.0571], ["Ga", 0.6657, 0.1667, 0.0576], ["Ga", 0.8339, 0.4998, 0.0574], ["Ga", 0.0009, 0.8335, 0.0578], ["Ga", 0.0005, 0.3336, 0.0576], ["N", 0.0, 0.5, 0.0715], ["N", 0.1667, 0.8333, 0.0715], ["N", 0.0, 0.0, 0.0715], ["N", 0.1667, 0.3333, 0.0715], ["N", 0.3333, 0.6667, 0.0715], ["N", 0.3333, 0.1667, 0.0715], ["N", 0.5, 0.5, 0.0715], ["N", 0.6667, 0.8333, 0.0715], ["N", 0.5, 0.0, 0.0715], ["N", 0.6667, 0.3333, 0.0715], ["N", 0.8333, 0.6667, 0.0715], ["N", 0.8333, 0.1667, 0.0715], ["Ga", 0.0, 0.5, 0.1147], ["Ga", 0.1667, 0.8333, 0.1147], ["Ga", 0.0, 0.0, 0.1147], ["Ga", 0.1667, 0.3333, 0.1147], ["Ga", 0.3333, 0.6667, 0.1147], ["Ga", 0.3333, 0.1667, 0.1147], ["Ga", 0.5, 0.5, 0.1147], ["Ga", 0.6667, 0.8333, 0.1147], ["Ga", 0.5, 0.0, 0.1147], ["Ga", 0.6667, 0.3333, 0.1147], ["Ga", 0.8333, 0.6667, 0.1147], ["Ga", 0.8333, 0.1667, 0.1147], ["N", 0.1667, 0.6667, 0.1288], ["N", 0.3333, 1.0, 0.1288], ["N", 0.1667, 0.1667, 0.1288], ["N", 0.3333, 0.5, 0.1288], ["N", 0.5, 0.8333, 0.1288], ["N", 0.5, 0.3333, 0.1288], ["N", 0.6667, 0.6667, 0.1288], ["N", 0.8333, 1.0, 0.1288], ["N", 0.6667, 0.1667, 0.1288], ["N", 0.8333, 0.5, 0.1288], ["N", 0.0, 0.8333, 0.1288], ["N", 1.0, 0.3333, 0.1288], ["Ga", 0.1667, 0.6667, 0.172], ["Ga", 0.3333, 1.0, 0.172], ["Ga", 0.1667, 0.1667, 0.172], ["Ga", 0.3333, 0.5, 0.172], ["Ga", 0.5, 0.8333, 0.172], ["Ga", 0.5, 0.3333, 0.172], ["Ga", 0.6667, 0.6667, 0.172], ["Ga", 0.8333, 1.0, 0.172], ["Ga", 0.6667, 0.1667, 0.172], ["Ga", 0.8333, 0.5, 0.172], ["Ga", 0.0, 0.8333, 0.172], ["Ga", 1.0, 0.3333, 0.172], ["N", 0.0, 0.5, 0.1862], ["N", 0.1667, 0.8333, 0.1862], ["N", 0.0, 0.0, 0.1862], ["N", 0.1667, 0.3333, 0.1862], ["N", 0.3333, 0.6667, 0.1862], ["N", 0.3333, 0.1667, 0.1862], ["N", 0.5, 0.5, 0.1862], ["N", 0.6667, 0.8333, 0.1862], ["N", 0.5, 0.0, 0.1862], ["N", 0.6667, 0.3333, 0.1862], ["N", 0.8333, 0.6667, 0.1862], ["N", 0.8333, 0.1667, 0.1862], ["Ga", 0.0, 0.5, 0.2294], ["Ga", 0.1667, 0.8333, 0.2294], ["Ga", 0.0, 0.0, 0.2294], ["Ga", 0.1667, 0.3333, 0.2294], ["Ga", 0.3333, 0.6667, 0.2294], ["Ga", 0.3333, 0.1667, 0.2294], ["Ga", 0.5, 0.5, 0.2294], ["Ga", 0.6667, 0.8333, 0.2294], ["Ga", 0.5, 0.0, 0.2294], ["Ga", 0.6667, 0.3333, 0.2294], ["Ga", 0.8333, 0.6667, 0.2294], ["Ga", 0.8333, 0.1667, 0.2294], ["N", 0.1667, 0.6667, 0.2435], ["N", 0.3333, 1.0, 0.2435], ["N", 0.1667, 0.1667, 0.2435], ["N", 0.3333, 0.5, 0.2435], ["N", 0.5, 0.8333, 0.2435], ["N", 0.5, 0.3333, 0.2435], ["N", 0.6667, 0.6667, 0.2435], ["N", 0.8333, 1.0, 0.2435], ["N", 0.6667, 0.1667, 0.2435], ["N", 0.8333, 0.5, 0.2435], ["N", 0.0, 0.8333, 0.2435], ["N", 1.0, 0.3333, 0.2435], ["H", 0.3333, 1.0, 0.2661], ["H", 0.1667, 0.1667, 0.2661], ["H", 0.3333, 0.5, 0.2661], ["H", 0.5, 0.8333, 0.2661], ["H", 0.6667, 0.6667, 0.2661], ["H", 0.6667, 0.1667, 0.2661], ["H", 0.8333, 0.5, 0.2661], ["H", 0.0, 0.8333, 0.2661], ["H", 1.0, 0.3333, 0.2661], ["Hf", 0.9979, 0.8292, 0.6798], ["O", 0.3728, 0.6314, 0.7643], ["Hf", 0.9893, 0.808, 0.9355], ["O", 0.7394, 0.8929, 0.8555], ["Hf", 0.5253, 0.8585, 0.6881], ["O", 0.3271, 0.338, 0.7061], ["N", 0.4422, 0.1834, 0.8583], ["O", 0.223, 0.4328, 0.9038], ["N", 0.5481, 0.9484, 0.7757], ["O", 0.7219, 0.5876, 0.8481], ["O", 0.7868, 0.3886, 0.8396], ["O", 0.5077, 0.6719, 0.709], ["B", 0.5247, 0.2334, 0.8836], ["O", 0.1483, 0.9161, 0.9052], ["O", 0.5829, 0.6927, 0.8977], ["Hf", 0.298, 0.3421, 0.9305], ["Hf", 0.4266, 0.0194, 0.8272], ["B", 0.4314, 0.0946, 0.739], ["N", 0.1535, 0.4894, 0.7112], ["Hf", 0.1951, 0.5084, 0.8625], ["N", 0.3411, 0.6675, 0.6617], ["O", 0.4929, 0.202, 0.8038], ["O", 0.8196, 0.6296, 0.9076], ["O", 0.344, 0.7169, 0.8724], ["O", 0.1931, 0.1561, 0.8261], ["B", 0.5087, 0.3363, 0.9574], ["O", 0.8782, 0.3258, 0.7247], ["Hf", 0.696, 0.9964, 0.8106], ["O", 0.955, 0.8526, 0.8241], ["O", 0.6318, 0.3319, 0.9602], ["O", 0.9767, 0.1831, 0.9134], ["N", 0.573, 0.9882, 0.8457], ["Hf", 0.6951, 0.122, 0.7479], ["Hf", 0.8829, 0.987, 0.7273], ["O", 0.4971, 0.0399, 0.9588], ["O", 0.9893, 0.7107, 0.8642], ["Hf", 0.8545, 0.4991, 0.88], ["N", 0.3836, 0.1952, 0.741], ["O", 0.0014, 0.4769, 0.9608], ["N", 0.0369, 0.4381, 0.7771], ["Hf", 0.9582, 0.5276, 0.7459], ["N", 0.6376, 0.4915, 0.714], ["O", 0.6421, 0.2774, 0.661], ["N", 0.0342, 0.0014, 0.6583], ["Hf", 0.6717, 0.1602, 0.9316], ["N", 0.184, 0.841, 0.9586], ["N", 0.2365, 0.9166, 0.8495], ["Hf", 0.8909, 0.1095, 0.8716], ["N", 0.3111, 0.8263, 0.8007], ["O", 0.2771, 0.1817, 0.9064], ["N", 0.0152, 0.1802, 0.7084], ["Hf", 0.8398, 0.7755, 0.8627], ["N", 0.5615, 0.1504, 0.7219], ["B", 0.3971, 0.9041, 0.7748], ["O", 0.6845, 0.8208, 0.9582], ["O", 0.9961, 0.321, 0.8596], ["Hf", 0.0068, 0.03, 0.7995], ["O", 0.1615, 0.3319, 0.6607], ["Hf", 0.6699, 0.6579, 0.9309], ["Hf", 0.1686, 0.156, 0.6862], ["Hf", 0.6654, 0.6489, 0.6856], ["O", 0.5056, 0.1448, 0.9077], ["O", 0.6263, 0.3707, 0.8847], ["O", 0.8026, 0.19, 0.6597], ["O", 0.3509, 0.1869, 0.6641], ["Hf", 0.5724, 0.3793, 0.8367], ["O", 0.1567, 0.3296, 0.9587], ["Hf", 0.3314, 0.2098, 0.7836], ["O", 0.4416, 0.4075, 0.804], ["O", 0.9061, 0.1297, 0.8232], ["N", 0.5055, 0.47, 0.9532], ["N", 0.2902, 0.5004, 0.8241], ["Hf", 0.5662, 0.7673, 0.7554], ["O", 0.834, 0.677, 0.9621], ["Hf", 0.2351, 0.6056, 0.7955], ["O", 0.8247, 0.3308, 0.9107], ["Hf", 0.4967, 0.2905, 0.7026], ["O", 0.7535, 0.2008, 0.793], ["O", 0.7783, 0.5007, 0.7564], ["O", 0.3506, 0.821, 0.7067], ["Hf", 0.1288, 0.8798, 0.7496], ["O", 0.5572, 0.0279, 0.6591], ["O", 0.1545, 0.2225, 0.773], ["B", 0.277, 0.7893, 0.9469], ["O", 0.8042, 0.1443, 0.9618], ["B", 0.3833, 0.4481, 0.8275], ["O", 0.116, 0.9807, 0.7116], ["O", 0.0076, 0.0259, 0.87], ["B", 0.7003, 0.5538, 0.7424], ["N", 0.736, 0.8576, 0.7891], ["O", 0.0557, 0.7008, 0.7742], ["O", 0.0027, 0.9777, 0.9593], ["Hf", 0.07, 0.3066, 0.7484], ["O", 0.4972, 0.5063, 0.6603], ["N", 0.0961, 0.5852, 0.8321], ["Hf", 0.2149, 0.0835, 0.8644], ["O", 0.8933, 0.1262, 0.76], ["O", 0.8572, 0.8605, 0.9122], ["B", 0.6655, 0.1669, 0.6621], ["Hf", 0.8469, 0.0087, 0.9373], ["O", 0.0148, 0.4971, 0.6604], ["O", 0.1766, 0.9933, 0.7883], ["Hf", 0.1851, 0.6745, 0.6867], ["Hf", 0.5609, 0.8521, 0.8793], ["O", 0.1438, 0.797, 0.6584], ["Hf", 0.3255, 0.042, 0.9325], ["N", 0.3452, 0.9601, 0.7531], ["N", 0.6947, 0.6692, 0.7558], ["N", 0.0636, 0.5621, 0.8971], ["Hf", 0.0295, 0.3987, 0.9251], ["N", 0.9426, 0.8933, 0.7613], ["O", 0.8254, 0.6675, 0.658], ["N", 0.3681, 0.2136, 0.96], ["O", 0.4311, 0.4323, 0.8542], ["N", 0.6766, 0.9464, 0.7229], ["Hf", 0.3334, 0.5055, 0.6889], ["Hf", 0.9843, 0.3309, 0.6865], ["Hf", 0.0958, 0.7718, 0.8193], ["O", 0.3175, 0.705, 0.9597], ["O", 0.6507, 0.8144, 0.6602], ["O", 0.0414, 0.6995, 0.7158], ["N", 0.7007, 0.0171, 0.9069], ["Hf", 0.1913, 0.7664, 0.8835], ["B", 0.7965, 0.7943, 0.7708], ["O", 0.8344, 0.8113, 0.7036], ["Hf", 0.919, 0.3444, 0.8178], ["O", 0.3335, 0.8507, 0.9193]]}, "definitions": "The barrier for holes is the channel's valence edge less the insulator's, and that for electrons is the insulator's conduction edge less the channel's. By our own rule, the glass's valence edge passes over one filled level for every 20 anions, which in oxides usually puts it 0.2 to 0.7 eV under the highest, and with nitrogen can put it further. Its conduction edge passes over up to as many empty levels that are spread over fewer than ten atoms.", "run_times": ["r²SCAN and HSE06 on the channel's crystal (4 atoms): 11 s on 16 vCPUs (Intel Xeon).", "melt, quench and vibrations of the glass with PET-MAD, 6 runs (106 atoms): 1,782 to 2,114 s each on 4 vCPUs (AMD EPYC).", "r²SCAN relaxation of the glass in the DFT code, 6 runs (106 atoms): 197 to 1,132 s each on 16 vCPUs (AMD EPYC, Intel Xeon).", "levels of the glass in the DFT code, once with HSE06 and twice with dielectric-dependent PBE0, 6 runs (106 atoms): 502 to 942 s each on 16 vCPUs (AMD EPYC, Intel Xeon).", "melt and quench of the insulator on the channel with PET-MAD, 10 runs (295 atoms): 1,401 to 2,539 s each on 16 vCPUs (AMD EPYC).", "r²SCAN relaxation of the stack in the DFT code, 10 runs (385 atoms): 489 to 1,904 s each on 16 vCPUs (AMD EPYC, Intel Xeon)."]}